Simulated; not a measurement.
{"formula": "Ag2AuF3", "space_group": "C2/m", "property": "plasma frequency and Fermi velocity", "method": {"name": "r²SCAN", "program": "The DFT code and BoltzTraP2 26.3.1", "known_error": "In our tests on 28 metals, its plasma frequencies missed the measured ones by 13% in the median and were mostly too high, most of all in the magnets Fe and FeSn, at 1.7 and 2.6 times the measured."}, "notes": ["BoltzTraP2 interpolated the bands from 845 irreducible k-points. The sums over the Fermi surface are at 300 K, without spin–orbit coupling. The plasma frequency is Drude's, unscreened. All electrons are taken to have one mean free path λ, which isn't calculated. Correlations that make electrons heavier are left out.", "These are the figures of the magnetic order that is given, and can change much with that order.", "The remaining notes are on the crystal's structure and ground state.", "Without a U, r²SCAN can turn an insulating oxide or halide with moments into a metal.", "r²SCAN can give a metal moments that are too large, or that the real one lacks, and can choose the wrong order."], "caution": "The crystal's structure or ground state is in some doubt; see the notes after the results.", "values": {"plasma_frequency_eV": 1.5, "rms_fermi_velocity_1e5_m_per_s": 2.53, "resistivity_times_mean_free_path_1e-16_ohm_m2": 62.4, "lowest_plasma_frequency_eV": 0.57, "highest_plasma_frequency_eV": 2.34, "resistivity_times_mean_free_path_along_best_axis_1e-16_ohm_m2": 27.7, "resistivity_times_mean_free_path_along_worst_axis_1e-16_ohm_m2": 324, "spin_polarisation_of_current_percent": -5}, "structure": {"cell": {"a": 13.009, "b": 3.242, "c": 9.466, "beta": 112.79}, "sites": [["Ag", "4i", 0.0162, 0, 0.3099], ["Ag", "4i", 0.3323, 0, 0.905], ["Au", "4i", 0.3909, 0, 0.4293], ["F", "4i", 0.1688, 0, 0.9031], ["F", "4i", 0.2157, 0, 0.3034], ["F", "4i", 0.4779, 0, 0.8565]], "relaxed_in": "r²SCAN", "starting_structure": "a calculated one from the Alexandria database"}, "ground_state": {"method": "r²SCAN", "program": "dft", "energy_above_hull_meV_per_atom": 78, "magnetic_order": "ferromagnetic", "kind_of_order_is_decided_in_this_method": false}, "notes_on_the_results": {"notes": ["The plasma frequency is 2.34 eV along b, 0.97 at 3° from [10−1] and 0.57 at 16° from [101], with a root mean square of 1.50.", "The resistivity times λ is 27.7 × 10⁻¹⁶ Ω m² along b, 113 at 7° from [10−1] and 324 at 21° from the normal to the ab plane, with a harmonic mean of 62.4.", "The mean plasma frequency is 1.03 eV for the majority spin and 1.08 eV for the minority spin, which add in squares. In these sums the two spins have 0.03 and 0.18 states per eV and atom, with root-mean-square velocities of 4.59 and 1.98 × 10⁵ m/s. With one relaxation time, the current's spin polarisation is 5%, in favour of the minority spin.", "The remaining notes are on the crystal's structure and ground state.", "The magnetic order is undecided, since the lowest states are too close to rank with confidence.", "Spin–orbit coupling takes the ground state's density of states at the Fermi level from 0.23 to 0.29 per eV per atom."]}, "run_times": {"this_property": ["r²SCAN single point with band energies, 6 runs (12 atoms, 588 k-points, spin-polarised): from 33 s (bands at 125 k-points) to 54 s (bands at 314 k-points) on 16 vCPUs (AMD EPYC), summing to 4.5 min.", "BoltzTraP2, band interpolation and Boltzmann transport, 3 runs (12 atoms, 6 bands): from 3 s (125 irreducible k-points) to 5 s (845 irreducible k-points) on 4 vCPUs (Intel Xeon), summing to 11 s.", "Together these used 74 vCPU-minutes."]}}